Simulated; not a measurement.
{"formula": "C9H4MnN2O4", "space_group": "P2_1/c", "property": "magnetocrystalline anisotropy and orbital moments", "method": {"name": "r²SCAN with spin–orbit coupling, in the projected form, by second variation, without the spins' canting", "program": "dft", "known_error": "On insulators with first-row d³ or high-spin d⁵ ions in our tests, it missed the measured anisotropy by up to 0.35 meV per magnetic atom. On eight of those in the DFT code, second variation missed by up to 0.13 meV, which was half of that crystal's measured value, and gave the wrong sign for one with a tiny anisotropy. r²SCAN has no unique form for spins that can tilt. On 60 random magnets with small cells, in the DFT code but with older PAW data and coarser k-meshes, the spin–orbit part in its multicollinear form, which we trust less, differed from the projected form's by a median of 21%, and had the other sign for 6."}, "notes": ["The anisotropy is for 0 K, and includes the dipolar energy.", "The remaining notes are on the crystal's structure and ground state.", "Without a U, the gap in r²SCAN+rVV10 of a compound with moments on an open d shell can be several times too narrow.", "r²SCAN+rVV10 can choose the wrong magnetic order, or give one to a crystal that really has none."], "values": {"anisotropy_constant_MJ_per_m3": 0.037, "anisotropy_energy_meV_per_magnetic_atom": 0.046, "easy_axis": "[1 0 0.17]", "hard_axis": "[102]", "direction_is_clear_of_the_known_error": false}, "structure": {"cell": {"a": 10.19, "b": 5.897, "c": 15.686, "beta": 122.75}, "sites": [["Mn", "4e", 0.0777, 0.2149, 0.3335], ["C", "4e", 0.142, 0.6034, 0.4787], ["C", "4e", 0.1853, 0.0726, 0.7017], ["C", "4e", 0.2506, 0.6381, 0.8086], ["C", "4e", 0.3463, 0.015, 0.7879], ["C", "4e", 0.3582, 0.0822, 0.0458], ["C", "4e", 0.3756, 0.689, 0.3431], ["C", "4e", 0.3882, 0.6183, 0.6026], ["C", "4e", 0.4649, 0.1696, 0.8135], ["C", "4e", 0.4765, 0.2386, 0.0735], ["O", "4e", 0.0763, 0.4165, 0.2212], ["O", "4e", 0.1386, 0.6347, 0.7162], ["O", "4e", 0.1607, 0.1098, 0.6168], ["O", "4e", 0.263, 0.4969, 0.8732], ["N", "4e", 0.2019, 0.0856, 0.9679], ["N", "4e", 0.2483, 0.7307, 0.5572], ["H", "4e", 0.0216, 0.6556, 0.4312], ["H", "4e", 0.2249, 0.6176, 0.0791], ["H", "4e", 0.4421, 0.1756, 0.2703], ["H", "4e", 0.4539, 0.1038, 0.5327]], "relaxed_in": "r²SCAN+rVV10", "starting_structure": "a measured one from the Crystallography Open Database"}, "ground_state": {"method": "r²SCAN+rVV10", "program": "dft", "energy_above_hull_meV_per_atom": 172, "magnetic_order": "antiferromagnetic"}, "notes_on_the_results": {"notes": ["In the calculated order, spins are opposed in all of the Mn–Mn pairs at 3.68 Å. The real crystal's pattern can be another.", "Spin–orbit coupling is added to the collinear state by second variation. In r²SCAN the spin moments within atomic spheres are Mn ±4.07 μB. Without spin–orbit coupling, and on a rough k-mesh, the gap is about 2.4 eV.", "The easiest direction comes out as [1 0 0.17]. Spins along b cost 0.046 meV per magnetic atom more, and along [102], the hardest, 0.070. The barrier between the first two is K = 0.0369 MJ/m³. K is less than semilocal functionals usually miss by in an insulator, so which direction is easier isn't settled.", "In meV per magnetic atom, the energy along b less that along [1 0 0.17] is made of +0.0163 from spin–orbit coupling in second variation and +0.0294 from the dipolar fields between the atoms (without a sample's shape). Half the change in each element's spin–orbit energy is Mn +0.0166, C +0.0000, O −0.0004, N +0.0003, H +0.0000. That splits what two elements cause together equally between them, and would add up to the first part if second order were exact.", "Orbital moments projected on orthogonalised (Löwdin) atomic orbitals are all under 0.002 μB.", "The dipolar part is summed over the spin density of the run without spin–orbit coupling. It leaves out each atom's field on itself, taking an atom to be all the points that lie nearest to it. With touching spheres as the atoms, it would be +0.0261 meV per magnetic atom, in place of +0.0294.", "In its projected form, r²SCAN sees the spin density only along the direction that is being tested, so a tilt of the spins away from that direction has no exchange field. Symmetry lets the spins cant when they lie along some of these directions. The projected form leaves out the energy of that canting, which can exceed the whole anisotropy, and reverse its sign. Second variation in the multicollinear form, which includes canting but can also give an ion a false anisotropy, above all one of spin ½, would make the whole energy along b less that along [1 0 0.17] +0.063 meV per magnetic atom, in place of +0.046.", "The finest k-mesh has 144 points, with a smearing of 0.05 eV. The directions are compared by their free energies at that smearing. The PAW data and the cutoff, of 594 eV, are the defaults of the DFT code."]}, "run_times": {"this_property": ["r²SCAN single point (80 atoms, 18 k-points, spin-polarised): 29 s on 16 vCPUs (Intel Xeon).", "NumPy and SciPy, dipolar sum over the spin density: 57 s on 16 vCPUs (Intel Xeon).", "r²SCAN single point with force-theorem magnetic anisotropy, continued from the converged state, 3 runs (80 atoms, 18 k-points, spin-polarised): from 1.7 min to 7.3 min (144-point k-mesh for the non-self-consistent bands) on 16 vCPUs (Intel Xeon), summing to 15 min.", "Together these used 4.5 vCPU-hours."]}}